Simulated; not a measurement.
{"formula": "CsK2PuF6", "space_group": "R3", "property": "magnetic ground state among collinear orders", "method": {"name": "r²SCAN+U (U = 1 eV on Pu)", "program": "dft", "known_error": "Our tests don't give its error for the magnetic order of a compound of Np or Pu, and it can choose the wrong order, or give one to a crystal that really has none."}, "notes": ["The moments are spins alone, and a site's is that within a sphere whose radius is about 0.4 of its atom's shortest bond.", "The values with spin–orbit coupling rest on a further run, with no atom moved and the spins started along c. All the others leave it out. A small change in an actinide's spin doesn't show that the coupling matters little.", "The moments on plutonium are the spins alone, without the orbital moment, which opposes the spin and is usually as large or larger. The real moments on plutonium, and their order, may be quite different, or they may vanish. With five 5f electrons plutonium's real moment is about 1 μB at most, and with six it is zero, so a larger spin here doesn't mean a larger real moment.", "With spin–orbit coupling a gap in r²SCAN+U is usually too narrow, so it needn't be nearer the real one than the gap without."], "caution": "Some of these results are doubtful; see the notes after them.", "structure": {"cell": {"a": 6.686, "c": 17.259}, "sites": [["Cs", "3a", 0, 0, 0], ["K", "3a", 0, 0, 0.2177], ["K", "3a", 0, 0, 0.7302], ["Pu", "3a", 0, 0, 0.5182], ["F", "9b", 0.0361, 0.3479, 0.1256], ["F", "9b", 0.0991, 0.7037, 0.274]], "relaxed_in": "r²SCAN+U (U = 1 eV on Pu)", "starting_structure": "a calculated one from the Alexandria database"}, "values": {"magnetic_order": "ferromagnetic", "kind_of_order_is_decided_in_this_method": false, "net_moment_μB_per_formula_unit": 5.0, "magnetisation_T": 0.26, "site_moments_μB": {"Pu": 4.37}, "with_spin_orbit": {"sizes_of_spin_moments_μB": {"Pu": 4.22}, "net_spin_moment_μB_per_formula_unit": 4.86}, "without_it_on_the_same_k_points": {"sizes_of_spin_moments_μB": {"Pu": 4.37}, "net_spin_moment_μB_per_formula_unit": 5.0}}, "ground_state": {"method": "r²SCAN+U", "program": "dft", "energy_above_hull_meV_per_atom": 49}, "notes_on_the_results": {"notes": ["The lowest orders that were compared lie within 1 meV per magnetic atom of each other, so in this method the crystal would order only below about 10 K, if at all, unless other pairs of spins couple more strongly.", "The magnetic order is undecided, since the lowest states are too close to rank with confidence. One of them has opposed spins and no net moment, and the values are for another.", "This is the lowest state found from eight collinear starts. With the full k-points, and relaxed only where that promised a gain, the best other state, in which the share of Pu–Pu pairs that are opposed is 2/3 at 6.69 Å, all at 6.90 Å and all at 6.97 Å, lies within 0.1 meV per Pu of it. The gap depends on the order: in r²SCAN+U and on the same k-points, another state, with opposed spins and no net moment, has a gap that is 0.06 eV wider.", "An order of the f orbitals strains the crystal by up to 0.6% and shifts atoms by up to 0.07 Å, which is averaged out in the structure that is given. Before that averaging, Pu has 6 F at 2.28 to 2.33 Å.", "The electrons with a U may settle in several states, and this is the lowest that a search found in this cell. The orbitals with a U have less symmetry than the starting structure, and the atoms were free to follow. A run that starts from free atoms' orbitals, with high parallel spins, ends instead in another insulating state. That lies 8 meV per atom above the lowest state that a search of the orbitals finds, with both on a starting guess that a learned potential had relaxed and DFT hadn't."]}}